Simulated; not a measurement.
{"formula": "BaPtBiAs", "space_group": "Cmcm", "property": "orbital make-up of the electronic states", "method": {"name": "r²SCAN+rVV10, with Löwdin's projections of the states", "program": "our DFT code", "known_error": "In our tests on 61 crystals, our DFT code and VASP agreed within 0.05 eV on a centre and 1 point on a share nine times in ten, but another choice of orbitals often changes a share by 10 to 60% of itself, and typically moves a centre by 0.1 eV, or by 0.3 for an early metal's d and 0.7 for a metal's p."}, "notes": ["Our DFT code projects the states on free atoms' orbitals, made orthogonal by Löwdin's method, and our own script averages over energy, so counts and shares are approximate.", "A shell's centre is the mean energy of the middle 80% of its filled states, over all its element's atoms, and its marks are the means around their 10% and 90% points. Its count includes its share of the bonds, so a formally empty shell has one too.", "Energies are from the Fermi level, and states are counted down to −12 eV, or −17 for Ba 5p, Bi 6s, Bi 6p, As 4s and As 4p. A shell may have gaps between its marks, so its centre is a mean and needn't be a level. Weight in a distant band can pull a mark far out, and the centre too.", "Densities of states are of both spins, and are converged to about 5%, except beside narrow peaks and in dips. Those at the Fermi level are averaged over about 0.1 eV, so beside a steep edge they take in its tail.", "The rest of the states lies in shells that aren't named, such as most elements' outer s, or in no orbital, as between the atoms. Most metals' empty p shells aren't projected on, so their neighbours' counts and shares take in part of that weight.", "The empty d shell of Ba is projected on for the shares, and not for the counts.", "The d shell of Ba is wide enough to take in part of the neighbours' states, so its weight at the Fermi level can be too high.", "These states are calculated without spin–orbit coupling, which would split Ba 5p, Bi 6p and Pt 5d."], "values": {"filled_shells": {"Ba 5p": {"electrons_per_atom": 6.0, "centre_eV": -13.69, "lower_mark_eV": -14.1, "upper_mark_eV": -12.8}, "Pt 5d": {"electrons_per_atom": 9.1, "centre_eV": -3.36, "lower_mark_eV": -4.7, "upper_mark_eV": -1.6}, "Bi 6s": {"electrons_per_atom": 1.8, "centre_eV": -11.18, "lower_mark_eV": -13.0, "upper_mark_eV": -4.8}, "Bi 6p": {"electrons_per_atom": 3.5, "centre_eV": -3.46, "lower_mark_eV": -6.8, "upper_mark_eV": -0.7}, "As 4s": {"electrons_per_atom": 1.8, "centre_eV": -10.81, "lower_mark_eV": -12.9, "upper_mark_eV": -6.0}, "As 4p": {"electrons_per_atom": 3.9, "centre_eV": -2.95, "lower_mark_eV": -6.5, "upper_mark_eV": -0.7}}, "states_at_the_fermi_level_per_eV_per_atom": 0.38, "mean_states_per_eV_per_atom_in_ranges_from_the_fermi_level": {"−1.5 to 0 eV": 0.56, "−0.3 to 0 eV": 0.48, "0 to 0.3 eV": 0.3, "0 to 1.5 eV": 0.34}, "shares_at_the_fermi_level_percent": {"Bi 6p": 26, "As 4p": 25, "Pt 5d": 21, "Ba 5d": 15, "As 4s": 3, "Bi 6s": 3, "the rest": 8}, "states_at_the_fermi_level_per_eV_per_atom_of_its_element": {"Ba 5d": 0.22, "Pt 5d": 0.32, "Bi 6s": 0.039, "Bi 6p": 0.39, "As 4s": 0.04, "As 4p": 0.38}}, "structure": {"cell": {"a": 4.847, "b": 18.137, "c": 4.824}, "sites": [["Ba", "4c", 0, 0.0964, 0.25], ["Pt", "4c", 0, 0.3312, 0.25], ["Bi", "4c", 0, 0.7508, 0.25], ["As", "4c", 0, 0.4664, 0.25]], "relaxed_in": "r²SCAN+rVV10", "starting_structure": "a calculated one, made by putting other elements into a structure from the Materials Project or the Crystallography Open Database and relaxing it with the learned potential PET-OMat"}, "ground_state": {"method": "r²SCAN+rVV10", "program": "our DFT code", "energy_above_hull_meV_per_atom": 39, "magnetic_order": "none"}, "notes_on_the_results": {"notes": ["Within 1.5 eV of the Fermi level the density of states, per eV and atom and averaged over about 0.1 eV, is highest (0.81) at −1.35 eV. It stays above half of that from −1.68 to −0.68 eV, which reaches beyond those 1.5 eV. Within 1.5 eV of the Fermi level it is lowest (0.29) at +0.20 eV."]}, "run_times": {"this_property": ["Our DFT code, r²SCAN+rVV10 single point with density of states, 2 runs (8 atoms, 8×8×8 k-mesh, 14×14×14 k-mesh for the density of states): 41 to 49 s each on 16 vCPUs (AMD EPYC).", "Of these, the runs added for the analysis of the shells (methods run: r²SCAN+rVV10) used 11 vCPU-minutes.", "Of these, the runs added for the analysis of the Fermi level (methods run: r²SCAN+rVV10) used 13 vCPU-minutes.", "A calculation may also rest on runs that weren't added for it."]}}